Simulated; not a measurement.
{"formula": "CaC2", "space_group": "C2/m", "property": "relaxed structure and formation energy", "method": {"name": "r²SCAN", "program": "dft", "known_error": "On alloys and other crystals with few anions or none in our tests, it missed measured formation enthalpies by 0.05 eV per atom and volumes by 1.5% on average. Its competing phases and elements may have used one too. Put on one zero, their energies agreed within 0.13 meV per atom in nine of ten, but about one magnetic run in fifty ended in another state."}, "notes": ["A learned potential took the relaxation's first steps, and DFT finished it. No distortion of lower symmetry was looked for, except any that an order of spins or orbitals brings, so the crystal may be unstable against one.", "The hull is built from a list of measured and predicted phases of these elements, in the same method. Most of those were relaxed by a learned potential and then loosely by DFT, which in a few left the potential's cell as it was.", "A label such as C1 counts that element's sites, in the structure's order.", "The formation energy is relative to fcc Ca and graphite.", "The gap in r²SCAN is typically 20 to 30% too narrow, by our tests."], "values": {"formation_energy_eV_per_atom": -0.143, "energy_above_hull_meV_per_atom": 90, "cohesive_energy_eV_per_atom": 5.91, "band_gap_eV": 2.61, "gap_is_direct": false, "least_direct_gap_eV": 3.1, "density_g_per_cm3": 2.2, "volume_Å3_per_atom": 16.15, "magnetic_order": "none", "dimensions_of_bonding": 3, "is_polar": false, "nearest_neighbours_Å": {"C–C": 1.25, "Ca–C": 2.56}, "neighbours": {"Ca": "9 C at 2.56 to 2.91 Å", "C1": "1 C at 1.25 Å and 4 Ca (2 at 2.60, 1 at 2.74 and 1 at 2.78 Å)", "C2": "1 C at 1.25 Å and 5 Ca (1 at 2.56, 2 at 2.72 and 2 at 2.91 Å)"}, "shortest_distances_of_other_pairs_Å": {"Ca–Ca": 3.82}, "lowest_mixture_of_other_formulas": [{"formula": "Ca2C3", "space_group": "C2/m", "share_of_atoms": 0.833, "formation_energy_eV_per_atom": -0.28, "structure_is_from": "our own calculations"}, {"formula": "C", "share_of_atoms": 0.167}], "energy_above_that_mixture_meV_per_atom": 90}, "measured": ["Measured: density 2.17 g/cm³ (III, X-ray density).", "Measured on CaC2 (I4/mmm): formation enthalpy -59.1 kJ/mol (298 K).", "Measured on CaC2 (α): formation enthalpy -62.8 kJ/mol (298 K).", "Measured on CaC2 (C11, I4/mmm): formation enthalpy -59.8 kJ/mol, or -0.207 eV/atom (298 K).", "Measured on CaC2 (P-1): volume 16.32 Å³/atom (diffraction)."], "structure": {"cell": {"a": 7.172, "b": 3.824, "c": 7.393, "beta": 107.03}, "sites": [["Ca", "4i", 0.2033, 0, 0.2465], ["C", "4i", 0.0792, 0, 0.5641], ["C", "4i", 0.4516, 0, 0.058]], "relaxed_in": "r²SCAN", "before_relaxation": {"source": "a calculated one from the Materials Project", "space_group": "C2/m", "cell": {"a": 7.158, "b": 3.831, "c": 7.416, "beta": 106.97}, "sites": [["Ca", "4i", 0.2026, 0, 0.2465], ["C", "4i", 0.0792, 0, 0.5643], ["C", "4i", 0.4519, 0, 0.0583]]}}, "notes_on_the_results": {"notes": ["Through its 9 C, Ca shares faces with 3 Ca, and edges with 11 Ca.", "Another structure of this formula, one from the Materials Project in space group C2/c, is level with the crystal, and has nearly the same volume.", "The relaxed crystal is itself among the listed phases, one from the Materials Project, and the Materials Project or the COD lists a sample in its space group.", "No moments survive from a start with parallel spins.", "The band gap is indirect, from a point near k = (0.77, 0, −0.26) to the zone-boundary point k = (0.5, 0.5, −0.5). The least direct gap lies at the zone-boundary point k = (0.5, 0.5, −0.5). Here k is in the reciprocal axes of the conventional cell."]}, "run_times": {"relaxation_and_ground_state": ["r²SCAN single point, 2 runs (6 atoms): 5 s (100 k-points, spin-polarised) and 10 s (400 k-points) on 4 vCPUs (AMD EPYC).", "r²SCAN relaxation (6 atoms, 100 k-points, 5 steps): 5 s on 4 vCPUs (AMD EPYC).", "r²SCAN single point with band energies, 3 runs (6 atoms, 100 k-points): from 5 s (bands at 18 k-points) to 9 s (bands at 166 k-points) on 4 vCPUs (AMD EPYC), summing to 20 s.", "Together these used 2.7 vCPU-minutes."]}}